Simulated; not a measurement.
{"formula": "Hf4Co3Ni", "space_group": "R-3m", "property": "magnetocrystalline anisotropy and orbital moments", "method": {"name": "r²SCAN with spin–orbit coupling, in the projected form, by second variation, summed by tetrahedra", "program": "dft", "known_error": "On 20 ferromagnetic metals in our tests, given their measured structures and orders, it had the measured easy direction for 16 and the anisotropy constant within a factor of two for 10, but another order can reverse its sign. r²SCAN has no unique form for spins that can tilt. On 60 random magnets with small cells, in the DFT code but with smearing, older PAW data and coarser k-meshes, the spin–orbit part in its multicollinear form, which we trust less, differed from the projected form's by a median of 21%, and had the other sign for 6. In the projected form, second variation came within 10% of self-consistent runs for 56 of the 58 of those that had both."}, "notes": ["In the calculated order, spins are opposed in all of the Co2–Ni pairs at 3.17 Å and in all of the Co1–Ni pairs at 4.48 Å. An element's sites are numbered as they come in the structure. The real crystal's pattern can be another.", "With so heavy an element, second variation can be a third off a self-consistent result.", "The anisotropy is for 0 K, and includes the dipolar energy. We haven't tested the orbital moments against measurements.", "The remaining notes are on the crystal's structure and ground state.", "r²SCAN puts the magnetic metals Cr, Fe and Co too low in energy beside many of their compounds, so one that has been made can seem unstable, most of all where that element is among its competing phases.", "r²SCAN can give a metal moments that are too large, or that the real one lacks, and can choose the wrong order."], "values": {"anisotropy_constant_MJ_per_m3": 0.91, "anisotropy_energy_meV_per_magnetic_atom": 0.18, "easy_axis": "c", "direction_is_clear_of_the_k_point_error": true, "spin_magnetisation_T": 0.17, "orbital_moments_μB": {"spins along c": {"Hf1": -0.022, "Hf2": -0.019, "Co1": 0.065, "Co2": 0.073, "Ni": 0.056}, "spins along a": {"Hf1": -0.024, "Hf2": -0.014, "Co1": 0.066, "Co2": 0.071, "Ni": 0.052}}}, "structure": {"cell": {"a": 4.481, "c": 21.935}, "sites": [["Hf", "6c", 0, 0, 0.125], ["Hf", "6c", 0, 0, 0.3753], ["Co", "3a", 0, 0, 0], ["Co", "6c", 0, 0, 0.2502], ["Ni", "3b", 0, 0, 0.5]], "relaxed_in": "r²SCAN", "starting_structure": "a calculated one from the Alexandria database"}, "ground_state": {"method": "r²SCAN", "program": "dft", "energy_above_hull_meV_per_atom": 48, "magnetic_order": "ferrimagnetic"}, "notes_on_the_results": {"notes": ["Spin–orbit coupling is added to the collinear state by second variation. In r²SCAN the spin moments within atomic spheres are Hf1 −0.21, Hf2 −0.19, Co1 1.44, Co2 1.43, Ni −0.57 μB. The magnetic atoms are taken to be those of Co1, Co2 and Ni.", "The easy axis is c. Spins at right angles to it, along a, cost 0.181 meV per magnetic atom more, so K = 0.91 MJ/m³, to within about 0.06 from the k-points and how they are summed.", "In meV per magnetic atom, the energy along a less that along c is made of +0.161 from spin–orbit coupling in second variation with smearing, +0.023 from removing the smearing and −0.002 from the dipolar fields between the atoms (without a sample's shape). Half the change in each element's spin–orbit energy is Hf +0.150, Co −0.006, Ni −0.004. That splits what two elements cause together equally between them, and would add up to the first part if second order were exact.", "Orbital moments are means over a site's atoms, projected on orthogonalised (Löwdin) atomic orbitals, in second variation, and positive where parallel to the atom's spin.", "The anisotropy field 2|K|/M would be 13.4 T and the hardness 6.26, but no field, magnetic hardness or energy product is given as a value where μ₀M is under 0.2 T.", "The dipolar part is summed over the spin density of the run without spin–orbit coupling. It leaves out each atom's field on itself, taking an atom to be all the points that lie nearest to it.", "In its projected form, r²SCAN sees the spin density only along the direction that is being tested, so a tilt of the spins away from that direction has no exchange field.", "The finest k-mesh has 3,136 points. The directions' energies are summed on it by tetrahedra, which have no smearing but converge more slowly with the k-mesh. The density, the spin and orbital moments and the elements' shares have a Gaussian smearing of 0.1 eV. The PAW data and the cutoff, of 561 eV, are the defaults of the DFT code."]}, "run_times": {"this_property": ["r²SCAN single point (8 atoms, 392 k-points, spin-polarised): 22 s on 4 vCPUs (Intel Xeon).", "NumPy and SciPy, dipolar sum over the spin density: 3 s on 4 vCPUs (Intel Xeon).", "r²SCAN single point with force-theorem magnetic anisotropy, continued from the converged state, 2 runs (8 atoms, 392 k-points, spin-polarised): 64 s and 3.3 min (3,136-point k-mesh for the non-self-consistent bands) on 4 vCPUs (Intel Xeon).", "Together these used 19 vCPU-minutes."]}}